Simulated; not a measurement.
{"formula": "MgTiNi2Sn2", "space_group": "R3m", "property": "relaxed structure and formation energy", "method": {"name": "r²SCAN", "program": "dft", "known_error": "On alloys and other crystals with few anions or none in our tests, it missed measured formation enthalpies by 0.05 eV per atom and volumes by 1.5% on average. Its competing phases and elements may have used any of our builds. Put on one zero, their energies agreed within 0.13 meV per atom in nine of ten, but about one magnetic run in fifty ended in another state."}, "notes": ["A learned potential took the relaxation's first steps, and DFT finished it. No distortion of lower symmetry was looked for, except any that an order of spins or orbitals brings, so the crystal may be unstable against one.", "The values with spin–orbit coupling rest on a further run, with no atom moved. All the others leave it out.", "The hull is built from a list of measured and predicted phases of these elements, in the same method. Most of those were relaxed by a learned potential and then loosely by DFT, which in a few left the potential's cell as it was.", "In our tests the cohesive energies of 22 transition metals missed by 0.4 eV per atom on average, and a compound carries its elements' errors in proportion.", "The states at the Fermi level are averaged over about 0.1 eV.", "A label such as Ni1 counts that element's sites, in the structure's order.", "Our list of phases has no other structure of this formula, so none was compared.", "r²SCAN puts grey tin, the reference for Sn, about 0.1 eV per atom too far below white tin, the metal (against the real difference in Mehl et al., arXiv:2010.07168). So a metal's formation energy can be about 0.1 eV too high for each Sn atom, as our fit to measured intermetallics also finds, with a wide scatter. That changes its energy above the hull only where elemental Sn is a competing phase."], "structure": {"cell": {"a": 4.217, "c": 20.999}, "sites": [["Mg", "3a", 0, 0, 0], ["Ti", "3a", 0, 0, 0.4949], ["Ni", "3a", 0, 0, 0.1258], ["Ni", "3a", 0, 0, 0.6174], ["Sn", "3a", 0, 0, 0.2458], ["Sn", "3a", 0, 0, 0.7475]], "relaxed_in": "r²SCAN", "before_relaxation": {"source": "a calculated one, made by putting other elements into a structure from the Materials Project or the Crystallography Open Database and relaxing it with the learned potential PET-OMat", "space_group": "R3m", "cell": {"a": 4.251, "c": 21.077}, "sites": [["Mg", "3a", 0, 0, 0], ["Ti", "3a", 0, 0, 0.495], ["Ni", "3a", 0, 0, 0.1249], ["Ni", "3a", 0, 0, 0.6176], ["Sn", "3a", 0, 0, 0.2454], ["Sn", "3a", 0, 0, 0.7487]]}}, "values": {"formation_energy_eV_per_atom": -0.363, "energy_above_hull_meV_per_atom": 64, "cohesive_energy_eV_per_atom": 4.07, "band_gap_eV": 0.0, "states_at_fermi_level_per_eV_per_atom": 0.68, "unenhanced_sommerfeld_coefficient_mJ_per_K2_per_mol_of_atoms": 1.61, "density_g_per_cm3": 6.58, "volume_Å3_per_atom": 17.96, "magnetic_order": "none", "formation_energy_with_spin_orbit_eV_per_atom": -0.363, "band_gap_with_spin_orbit_eV": 0.0, "states_at_fermi_level_with_spin_orbit_per_eV_per_atom": 0.68, "dimensions_of_bonding": 3, "is_polar": true, "nearest_neighbours_Å": {"Ni–Sn": 2.52, "Ti–Ni": 2.55, "Mg–Ni": 2.64}, "neighbours": {"Mg": "4 Ni at 2.64 Å and 6 Sn (3 at 2.97 and 3 at 3.05 Å)", "Ti": "4 Ni (3 at 2.55 and 1 at 2.57 Å) and 6 Sn (3 at 2.97 and 3 at 3.01 Å)", "Ni1": "4 Sn (1 at 2.52 and 3 at 2.61 Å), 3 Ti at 2.55 Å and 1 Mg at 2.64 Å", "Ni2": "4 Sn (3 at 2.56 and 1 at 2.73 Å), 1 Ti at 2.57 Å and 3 Mg at 2.64 Å", "Sn1": "4 Ni (1 at 2.52 and 3 at 2.56 Å), 3 Ti at 3.01 Å and 3 Mg at 3.05 Å", "Sn2": "4 Ni (3 at 2.61 and 1 at 2.73 Å), 3 Ti at 2.97 Å and 3 Mg at 2.97 Å"}, "lowest_mixture_of_other_formulas": [{"formula": "MgNiSn", "space_group": "Pnma", "share_of_atoms": 0.5, "formation_energy_eV_per_atom": -0.274, "structure_is_from": "Alexandria"}, {"formula": "TiNiSn", "space_group": "F-43m", "share_of_atoms": 0.5, "formation_energy_eV_per_atom": -0.581, "structure_is_from": "the Materials Project"}], "energy_above_that_mixture_meV_per_atom": 64}, "notes_on_the_results": {"notes": ["The formation energy is relative to hcp Mg, ω-Ti (lower in r²SCAN than its usual form), ferromagnetic fcc Ni and grey Sn.", "No lower state came from starting with parallel or opposed spins."]}, "run_times": {"relaxation_and_ground_state": ["The learned potential PET-OMat, first guess at the structure, which DFT may not use (6 atoms): 20 s on 4 vCPUs (AMD EPYC).", "r²SCAN single point, 8 runs: from 9 s (6 atoms, 338 k-points, light settings) to 32 s (12 atoms, 169 k-points, spin-polarised, light settings) on 4 vCPUs (AMD EPYC), summing to 2.1 min.", "r²SCAN single point, 2 runs (12 atoms, 196 k-points, spin-polarised, light settings): 22 to 25 s each on 16 vCPUs (AMD EPYC).", "r²SCAN relaxation (6 atoms, 392 k-points, 5 steps): 19 s on 4 vCPUs (AMD EPYC).", "r²SCAN single point with band energies (6 atoms, 500 k-points, bands at 213 k-points): 23 s on 4 vCPUs (AMD EPYC).", "r²SCAN single point with density of states (6 atoms, 196 k-points, 1,568-point k-mesh for the density of states): 20 s on 4 vCPUs (AMD EPYC).", "r²SCAN+SOC single point with density of states (6 atoms, 196 k-points, 1,568-point k-mesh for the density of states): 18 s on 16 vCPUs (AMD EPYC).", "Together these used 31 vCPU-minutes."]}}